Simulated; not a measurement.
{"formula": "Zn2PtBr8", "space_group": "C2/m", "property": "band gap", "method": {"name": "HSE06, without phonons or spin–orbit coupling, but for the values that name the coupling", "program": "dft", "known_error": "In our tests on nine compounds of Pd, Pt or Ir without moments, none an oxide, fluoride or chloride, HSE06 missed the measured gap by 0.3 eV on average, either way."}, "notes": ["HSE06's band edges were sought on its k-mesh, at points where the ground state's bands lie at or near their edges, and where its own levels pointed to a narrower gap. So a place that symmetry doesn't fix is usually taken from those bands, and is only rough.", "The change that spin–orbit coupling makes to the gap is from HSE06 made self-consistent with it.", "Coordinates of k are in the reciprocal axes of the conventional cell."], "structure": {"cell": {"a": 13.454, "b": 7.391, "c": 6.334, "beta": 91.14}, "sites": [["Zn", "4i", 0.1636, 0, 0.4372], ["Pt", "2a", 0, 0, 0], ["Br", "4i", 0.1636, 0, 0.8217], ["Br", "4i", 0.3326, 0, 0.3703], ["Br", "8j", 0.0682, 0.2355, 0.2453]], "relaxed_in": "r²SCAN+rVV10", "starting_structure": "a calculated one from the Alexandria database"}, "values": {"band_gap_eV": 2.27, "gap_type": "indirect", "valence_top_at": "Γ", "conduction_bottom_at": "zone-boundary point k = (1, 0, 0)", "least_direct_gap_eV": 2.38, "least_direct_gap_at": "near k = (0.69, 0, −0.14)", "band_gap_with_spin_orbit_eV": 2.14, "least_direct_gap_with_spin_orbit_eV": 2.28}, "ground_state": {"method": "r²SCAN+rVV10", "program": "dft", "energy_above_hull_meV_per_atom": 30, "band_gap_eV": 1.6, "band_gap_with_spin_orbit_eV": 1.5, "magnetic_order": "none"}, "run_times": {"this_property": ["HSE06 single point with band energies, 2 runs (11 atoms): 12 s (18 k-points, bands at 2 k-points) and 24 s (30 k-points, bands at 8 k-points) on 16 vCPUs (Intel Xeon).", "HSE06+SOC single point with band energies (11 atoms, 18 k-points, bands at 2 k-points): 90 s on 16 vCPUs (Intel Xeon).", "Together these used 34 vCPU-minutes."]}}